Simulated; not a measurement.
{"formula": "PaHCl", "space_group": "R-3m", "property": "optical response and colour of a metal", "method": {"name": "r²SCAN+rVV10", "program": "dft", "known_error": "In our tests on 21 metals, its reflectance near 633 nm missed the measured one by 4 percentage points in the median, but by 19 to 28 in copper, TiN and AuAl₂, and in an earlier test by 38 in VN."}, "notes": ["The spectrum is that of independent particles, without local fields or spin–orbit coupling. The free electrons' damping isn't calculated, but taken as 0.1 eV. The transitions between bands are smeared by 0.1 eV, and their lifetimes, which would smooth peaks and dips, are left out.", "A reflectance is a flat surface's at normal incidence, and the colour is that of its mirror reflection in daylight. They and ε are means over polarisations. The film is free-standing and has that mean ε, and the sunlight is AM1.5G. The sphere is far smaller than the wavelength, and a value for a range is a mean over photon energy. The dip is the lowest clear local minimum from 390 to 750 nm, and its place is only rough.", "These are the figures of the magnetic order that is given, and can change much with that order. The plasma energy and colour can be far off if the moments are false. Correlation, which makes the electrons of a narrow f band heavier, is left out, so the real plasma energies are probably lower. Local fields would change ε most for light polarised perpendicular to its layers. r²SCAN+rVV10 misplaces the f levels of Pa, so the transitions from or to them are unreliable.", "The lowest plasmon is taken as the first energy at which ε₁ rises through zero with an ε₂ under 2, or under 5 if that zero is sharp. The strongest peak of energy loss can lie far higher. Over 8 eV ε₁ often grazes zero, so the plasmon can be many eV wide, and another zero could have counted. Its energy hasn't been tested against measurement.", "The remaining notes are on the crystal's structure and ground state.", "Few compounds of Pa have been made, so a missing competing phase is likelier than usual.", "A partly filled 5f shell has several states in r²SCAN, and a calculation can end in one that is up to 0.1 eV per atom above the lowest, with another gap and another ranking of the magnetic orders. In our tests, r²SCAN's volumes for metals with moments on uranium, plutonium or americium ran from 6% too small to 15% too large.", "The ground state's moments on protactinium are the spins alone, without the orbital moments that spin–orbit coupling brings. The real moments on protactinium, and their order, may be quite different, and in many such metals they vanish.", "DFT can miss strong correlation in the 5f bands of protactinium, so the real states at the Fermi level may be quite different.", "Without a U, r²SCAN+rVV10 can turn an insulating oxide or halide with moments into a metal.", "r²SCAN+rVV10 can give a metal moments that are too large, or that the real one lacks, and can choose the wrong order."], "caution": "The crystal's structure or ground state is in some doubt; see the notes after the results.", "values": {"unscreened_plasma_energy_of_free_electrons_eV": 2.58, "least_unscreened_plasma_energy_over_polarisations_eV": 0.35, "polarisation_of_plasmon_and_onset": "across c", "lowest_plasmon_eV": 11.75, "interband_onset_eV": null, "reflectance_percent": {"450 nm": 33, "550 nm": 34, "633 nm": 43, "650 nm": 45}, "permittivity_at_633_nm": {"ε1": -1.2, "ε2": 10}, "dip_in_reflectance": {"wavelength_nm": 480, "reflectance_percent": 27}, "interband_ε2": {"0.5 eV": 33, "0.75 eV": 14, "1 eV": 16, "1.25 eV": 22, "1.5 eV": 19, "2 eV": 9.7, "3 eV": 11, "5 eV": 5.3}, "plasmonic_quality_−ε1/ε2_at_633_nm": 0.12, "colour_CIELAB": {"L*": 65, "a*": 9, "b*": 3, "C*": 10}, "sunlight_absorbed_by_an_opaque_piece_percent": 55, "daylight_through_a_10_nm_film_percent": 47, "width_of_hyperbolic_range_eV": 0.06, "absorption_of_a_small_sphere_in_water_um2_per_um3": {"400 to 700 nm": 18, "700 to 1350 nm": 7.5}, "mean_interband_ε2_from_800_to_2500_nm": 19}, "structure": {"cell": {"a": 3.41, "c": 31.467}, "sites": [["Pa", "6c", 0, 0, 0.2212], ["H", "6c", 0, 0, 0.1487], ["Cl", "6c", 0, 0, 0.3815]], "relaxed_in": "r²SCAN+rVV10", "starting_structure": "a calculated one from the Alexandria database"}, "ground_state": {"method": "r²SCAN+rVV10", "program": "dft", "energy_above_hull_meV_per_atom": 73, "magnetic_order": "ferromagnetic", "kind_of_order_is_decided_in_this_method": false}, "notes_on_the_results": {"notes": ["The free electrons' plasma energy is 2.58 eV (3.2 across c and 0.3 along c). The plasmon is given for light polarised across c, where the crystal conducts best. That polarisation's ε₁ first rises through zero at 0.94 eV, but with an ε₂ of 21 that is too damped to count as a plasmon. The lowest zero that is sharp, or has little loss, is the plasmon at 11.75 eV.", "Up to 8 eV, the mean ε₂ of the transitions between bands has local peaks of 23 at 1.3 eV, 11 at 2.9 eV and 5.3 at 5.0 eV. For light polarised across c, the ε₂ of the transitions between bands is already over 1 at 0.3 eV, the lowest energy that is looked at, so no onset is given. A clear window, in which it stays under 1 just above the plasmon, is looked for only where the plasmon lies under 5 eV.", "At 633 nm, by axis, ε is −1.8 + 13i across c and −0.11 + 3.8i along c. Depending on the polarisation, it reflects 50% across c and 28% along c, a contrast of 22 points.", "Between 0.5 and 5 eV, a small sphere of it in water absorbs with its most prominent peak at 3.56 eV, where its cross-section for each volume is 56 μm² per μm³ and ε is −2.7 + 4.5i for the polarisation that absorbs most. The sphere's plasmon needs ε₁ near −3.5 and a small ε₂.", "From 0.54 eV to 0.60 eV the crystal is hyperbolic: ε₁ is negative for one polarisation and positive for another, and in both larger in size than ε₂. The loss matters least at 0.56 eV, where ε is −38 + 37i across c and 12 + 7.6i along c. Its lower end is set by the negative ε₁, and just beyond it ε is −44 + 44i across c. Its upper end is set by the negative ε₁, and just beyond it ε is −29 + 29i across c.", "The remaining notes are on the crystal's structure and ground state.", "The magnetic order is undecided, since the lowest states are too close to rank with confidence."]}, "run_times": {"this_property": ["r²SCAN+rVV10 single point with independent-particle optics (6 atoms, 1,024 k-points, 56 empty bands, k·p interpolation between the k-points, spin-polarised): 9.7 min on 16 vCPUs (Intel Xeon)."]}}